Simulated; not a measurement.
{"formula": "BaAg2SnS4", "space_group": "I222", "property": "relaxed structure and ground state", "method": {"name": "r²SCAN0", "program": "dft", "in_general": "The crystal is relaxed with density functional theory in a plane-wave PAW code, using r²SCAN0, a hybrid of r²SCAN with a quarter of exact exchange, with spin. DFT starts from a learned potential's guess (PET-MAD or PET-OMat) where that lies near the starting structure, and from the starting structure too where the guess goes far. A few collinear magnetic orders are tried wherever a moment survives, and the relaxation keeps the starting symmetry unless such an order lowers it. All this is at 0 K, for perfectly ordered crystals, without zero-point energy, spin–orbit coupling, a Hubbard U or long-range dispersion forces. Here r²SCAN relaxes each crystal first and searches its magnetic orders. r²SCAN0 then relaxes it again on a coarser k-mesh, and its energy is corrected to the usual mesh by the change that r²SCAN shows between the two. In HSE06, where we tested it, that leaves an error of about 2 meV per atom in an insulator, and up to 20 in a metal. Where both functionals give a crystal no moments and a gap of over 0.15 eV, and r²SCAN shows that the coarser mesh displaces its structure, that is corrected in the same way."}, "structure": {"cell": {"a": 6.866, "b": 7.198, "c": 8.177}, "sites": [["Ag", "4i", 0, 0, 0.3039], ["Ba", "2b", 0.5, 0, 0], ["Sn", "2d", 0, 0.5, 0], ["S", "8k", 0.2014, 0.3088, 0.1676]], "relaxed_in": "r²SCAN0", "starting_structure": "a measured one from the Crystallography Open Database", "before_relaxation": {"space_group": "I222", "cell": {"a": 6.854, "b": 7.127, "c": 8.117}, "sites": [["Ag", "4i", 0, 0, 0.2959], ["Ba", "2b", 0.5, 0, 0], ["Sn", "2d", 0, 0.5, 0], ["S", "8k", 0.2016, 0.3057, 0.1681]]}}, "values": {"volume_Å3_per_atom": 25.26, "density_g_per_cm3": 4.93, "formation_energy_eV_per_atom": -1.007, "band_gap_eV": 2.36, "least_direct_gap_eV": 3.03, "magnetic_order": "none"}, "measured": ["Measured at an unlisted temperature: a = 6.854 Å, b = 7.127 Å and c = 8.117 Å (Teske and Vetter, Zeitschrift für anorganische und allgemeine Chemie 427, 200, 1976; COD 1509717). The relaxed volume is 1.9% larger. In the measured cell, the relaxed fractional coordinates put every atom within 0.07 Å of its measured place."], "notes_on_the_results": {"notes": ["Relaxed BaAg₂SnS₄: space group I222, 8 atoms in the primitive cell, 25.26 Å³ per atom, 4.93 g/cm³", "Neighbours: Ag has 4 S (2 at 2.48 and 2 at 2.85 Å, the nearest two 169° apart) and 1 Ag at 3.21 Å [AgS₄, with angles of 90, 94, 134 and 169°]. Ba has 8 S (4 at 3.32 and 4 at 3.35 Å) [BaS₈ triangular dodecahedron]. Sn has 4 S at 2.38 Å [SnS₄ tetrahedron]. S has 1 Sn at 2.38 Å, 2 Ag at 2.48 and 2.85 Å and 2 Ba at 3.32 and 3.35 Å. The shortest Ag–Sn distance is 3.79 Å and Ag–Ba 3.94 Å.", "DFT ends in this structure both from the starting structure and from a learned potential's guess.", "Formation energy: −1.007 eV per atom, from fcc Ag (space group Fm-3m), bcc Ba (space group Im-3m), grey Sn (space group Fd-3m) and orthorhombic S₈ (space group Fddd).", "Magnetism: no moments. No lower state with moments came from a search in r²SCAN, or from a start with high spins in r²SCAN0.", "r²SCAN had relaxed the crystal to 25.39 Å³ per atom.", "Band gap (r²SCAN0): 2.36 eV, indirect, from the zone-boundary point k = (0, 0, 1) to Γ. The least direct gap is 3.03 eV, at the zone-boundary point k = (0, 0, 1). On this structure r²SCAN's gap is 0.85 eV, and its least direct gap is 1.50 eV. Here k is in the reciprocal axes of the conventional cell."]}, "run_times": {"this_calculation": ["r²SCAN single point, 7 runs (8 atoms): from 5 s (45 k-points) to 13 s (192 k-points) on 4 vCPUs (AMD EPYC), summing to 72 s.", "r²SCAN relaxation, 2 runs (8 atoms): 13 s (96 k-points, 4 steps) and 13 s (4×4×4 k-mesh, 5 steps) on 4 vCPUs (AMD EPYC).", "r²SCAN0 single point, 3 runs (8 atoms): from 15 s (96 k-points) to 52 s (45 k-points) on 16 vCPUs, summing to 92 s.", "r²SCAN0 single point, 2 runs (8 atoms, 45 k-points): 25 s and 57 s (spin-polarised) on 16 vCPUs (AMD EPYC).", "PBEsol+U single point (8 atoms, 16 k-points, spin-polarised): 8 s on 4 vCPUs (Intel Xeon).", "r²SCAN0 relaxation (8 atoms, 45 k-points, 6 steps): 31 s on 16 vCPUs (AMD EPYC).", "r²SCAN single point with band energies, 2 runs (8 atoms, 5×5×5 k-mesh): 11 s (bands at 8 k-points) and 22 s (bands at 102 k-points) on 4 vCPUs.", "Together these used 64 vCPU-minutes."]}}